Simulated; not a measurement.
{"molecule": "Rh(OMe)3", "what": "The cross section and rate for the ionisation of trimethoxorhodium by electrons, with its polarisability, in the gas", "formula": "C3H9O3Rh", "ligands": {"OMe": "methoxo"}, "about": "Each species is calculated as one molecule in vacuum, in its lowest form found. Molecules are chosen to fill series, and some have never been made.", "series": ["The ions of M(OMe)3, in the gas", "The ions of RhX3, in the gas", "The ions of Rh(OMe)ₙ, in the gas"], "method": {"structure": "The lowest form found of the neutral, a singlet, from starts that the learned potential OrbMol-v2 proposed. It was relaxed in ωB97X-D3(BJ), in PySCF.", "cross_section": "The binary-encounter-Bethe (BEB) model of Kim and Rudd (Phys. Rev. A 50, 3954), a formula with no fitted constant, on the binding and kinetic energies of Hartree–Fock orbitals from PySCF 2.15.1. Those are in def2-TZVP. The level with the largest share (84%) of the orbital that ωB97X-D3(BJ)'s ion lacks is moved to ωB97M-V's vertical ionisation energy, as is any that lies above that, and the others keep Hartree–Fock's energies, which are often too deep. The rates depend strongly on those levels, so they're rougher than the peak. It's the total over all the ions that a collision gives, but leaves out excitation followed by autoionisation. Orbitals of like energies are listed together. Atoms beyond Ne have that basis uncontracted, and SBKJC core potentials, after Huo and Kim (Chem. Phys. Lett. 319, 576). Ionisation from those cores is left out.", "on_G₀W₀'s_levels": "The same sum, on ωB97X-D3(BJ)'s orbitals in that basis, with their binding energies from PySCF's G₀W₀ (density-fitted, by analytic continuation), and with no level moved. Each estimates a band of the photoelectron spectrum, without spin–orbit coupling, though beyond about 20 eV a real band often breaks up into satellites. Levels that DFT puts deeper than 40 eV only keep DFT's energies, and are marked so. A level's make-up is Löwdin's, in the free atoms' orbitals.", "dipole_and_polarisability": "ωB97M-V without its VV10 term, in PySCF, with all electrons in x2c-TZVPPall and diffuse functions. The polarisability is the electronic part alone, from the dipole in small static fields."}, "checks_against_measurements": ["On 1 measured peak cross section of a transition metal's compound, BEB on Hartree–Fock's levels is off by 0.30 Å² (2.0%), but that is too few to judge. BEB on G₀W₀'s levels is off by 9.7%.", "The rates, and the cross sections away from the peak, aren't checked.", "On 23 measured first photoelectron bands of transition metals' compounds (mostly closed shells), G₀W₀ is off by a mean of 0.25 eV (2.6%) and at most 0.7 eV, which passes the limit of 5% that was set beforehand. Their deeper levels aren't checked.", "On 16 measured polarisabilities (of hydrides, halides, three metallocenes and OsO4), ωB97M-V is off by a mean of 0.31 Å³ (3.6%), which passes the limit of 6% that was set beforehand, as do its trends. It had no case like this one, so this counts as unchecked."], "vertical_ionisation_energy_eV": {"ωB97M-V": 8.66, "PBE0-D3(BJ)": 8.33, "r²SCAN-D4": 8.03, "B2GP-PLYP-D3(BJ)": 8.34, "CCSD(T)": 8.51}, "Hartree–Fock_orbitals_[binding_eV,kinetic_eV,electrons]": [[11.1, 61.3, 2, "moved to the ionisation energy"], [11.5, 68.5, 4], [11.9, 55.0, 2], [13.4, 47.9, 4], [13.4, 62.3, 2], [13.7, 62.5, 4], [16.6, 35.5, 2], [16.9, 41.8, 6], [17.3, 39.3, 4], [18.0, 49.3, 6], [24.9, 43.2, 6], [36.1, 71.6, 6], [67.0, 65.3, 6], [104.7, 43.5, 2], [306.9, 436.0, 6], [559.6, 794.5, 6]], "BEB_cross_section_Å²": {"10 eV": 0.16, "12 eV": 0.464, "15 eV": 1.66, "20 eV": 4.71, "30 eV": 10.2, "50 eV": 15.3, "70 eV": 16.9, "100 eV": 17.1, "200 eV": 14.5, "500 eV": 8.91, "1000 eV": 5.51}, "its_peak": {"eV": 88, "Å²": 17.2}, "BEB_rate_coefficient_for_Maxwellian_electrons_m³_per_s": {"kT = 2 eV": {"value": 3.1e-16, "with_the_methods'_highest_and_lowest_ionisation_energies": [3.1e-16, 4.1e-16]}, "kT = 3 eV": {"value": 2.5e-15, "with_the_methods'_highest_and_lowest_ionisation_energies": [2.5e-15, 2.9e-15]}, "kT = 5 eV": {"value": 1.8e-14, "with_the_methods'_highest_and_lowest_ionisation_energies": [1.8e-14, 1.9e-14]}, "kT = 10 eV": {"value": 1e-13, "with_the_methods'_highest_and_lowest_ionisation_energies": [1e-13, 1e-13]}}, "on_G₀W₀'s_levels": {"G₀W₀_levels_[binding_eV,kinetic_eV,electrons,make-up]": [[8.7, 64.6, 2, "66% Rh 4d"], [9.0, 77.9, 4, "54% Rh 4d, 38% O 2p"], [10.3, 59.2, 2, "76% O 2p"], [11.4, 58.8, 6, "47% O 2p, 26% Rh 4d"], [12.3, 50.7, 4, "33% O 2p, 21% H 1s"], [15.1, 44.4, 4, "40% O 2p, 33% C 2p"], [15.3, 34.0, 2, "50% C 2p, 25% H 1s"], [15.3, 41.1, 2, "39% C 2p, 33% O 2p"], [15.8, 33.9, 4, "46% C 2p, 24% O 2p"], [15.9, 50.9, 4, "42% O 2p, 24% C 2p"], [16.2, 44.5, 2, "43% O 2p, 31% C 2p"], [22.1, 45.2, 6, "37% C 2s, 31% H 1s"], [30.4, 72.0, 6, "67% O 2s"], [56.9, 65.5, 2, "100% Rh 4p", "DFT's"], [58.6, 65.3, 4, "98% Rh 4p", "DFT's"], [91.4, 44.0, 2, "98% Rh 4s", "DFT's"], [280.9, 435.6, 6, "99% C 1s", "DFT's"], [523.5, 793.9, 6, "100% O 1s", "DFT's"]], "BEB_cross_section_Å²": {"10 eV": 0.331, "12 eV": 1.2, "15 eV": 3.19, "20 eV": 7.49, "30 eV": 13.8, "50 eV": 19.4, "70 eV": 20.9, "100 eV": 20.9, "200 eV": 17.2, "500 eV": 10.5, "1000 eV": 6.44}, "its_peak": {"eV": 82, "Å²": 21.1}, "BEB_rate_coefficient_for_Maxwellian_electrons_m³_per_s": {"kT = 2 eV": 6.4e-16, "kT = 3 eV": 4.6e-15, "kT = 5 eV": 2.8e-14, "kT = 10 eV": 1.4e-13}, "agreement": "Its first level, at 8.73 eV, is within 1% of ωB97M-V's vertical ionisation energy without its spin–orbit shift. Its peak is 23% above that on Hartree–Fock's levels, and its rate at kT = 3 eV is 84% above theirs."}, "in_ωB97M-V": {"dipole_moment_D": 3.18, "mean_polarisability_Å³": 14.0}, "atoms_in_ωB97X-D3(BJ)_Å": "Rh 0.000 0.000 0.000; C -1.397 2.292 -0.812; O -0.684 1.681 0.244; H -2.292 1.706 -1.088; H -0.763 2.419 -1.708; H -1.725 3.289 -0.472; C 1.404 -0.062 -2.428; O 1.510 -0.169 -1.023; H 2.413 -0.184 -2.858; H 0.749 -0.847 -2.846; H 1.014 0.927 -2.730; C -1.998 -1.655 -1.061; O -1.162 -1.414 0.052; H -1.409 -1.859 -1.973; H -2.616 -2.542 -0.839; H -2.671 -0.800 -1.254", "run_times": ["ωB97X-D3(BJ) relaxations of a neutral species, with its vibrations, and its single points in four functionals and with spin–orbit coupling, and its ions at that structure, its Hartree–Fock orbitals and its dipole in small fields, in PySCF (16 atoms): 2,656 s on 8 vCPUs (AMD EPYC).", "ωB97X-D3(BJ) single points of a neutral and its cation, with the neutral's Hartree–Fock orbitals and G0W0 levels, in PySCF (16 atoms): 99 s on 8 vCPUs (AMD EPYC)."]}